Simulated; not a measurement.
{"formula": "Tl4Br3F2", "space_group": "C2/m", "property": "relaxed structure and formation energy", "method": {"name": "r²SCAN+rVV10", "program": "our DFT code"}, "notes": ["The values with spin–orbit coupling rest on a further run, with no atom moved. All the others leave it out. In our tests on six compounds, our DFT code and VASP differed by 0.01 eV per atom on average in the coupling's effect on the formation energy.", "The hull is built from a list of measured and predicted phases of these elements, in the same method. Most of those were relaxed by a learned potential and then loosely by DFT, which in a few left the potential's cell as it was.", "Without spin–orbit coupling, which lowers free atoms of Tl, Pb, Bi and Po, the cohesive energy is too high.", "The states at the Fermi level are averaged over about 0.1 eV.", "A label such as Tl1 counts that element's sites, in the structure's order.", "The formation energy is relative to hcp Tl, solid Br₂ and F₂ molecules.", "Our list of phases has no other structure of this formula, so none was compared."], "values": {"formation_energy_eV_per_atom": -1.253, "energy_above_hull_meV_per_atom": 70, "cohesive_energy_eV_per_atom": 2.99, "band_gap_eV": 0.0, "states_at_fermi_level_per_eV_per_atom": 0.42, "unenhanced_sommerfeld_coefficient_mJ_per_K2_per_mol_of_atoms": 0.99, "density_g_per_cm3": 7.35, "volume_Å3_per_atom": 27.5, "magnetic_order": "none", "formation_energy_with_spin_orbit_eV_per_atom": -1.181, "band_gap_with_spin_orbit_eV": 0.0, "states_at_fermi_level_with_spin_orbit_per_eV_per_atom": 0.43, "dimensions_of_bonding": 3, "is_polar": false, "nearest_neighbours_Å": {"Tl–F": 2.39, "Tl–Br": 3.08}, "neighbours": {"Tl1": "3 F (1 at 2.58 and 2 at 2.61 Å) and 5 Br (2 at 3.49, 1 at 3.56 and 2 at 3.58 Å) [TlF₃Br₅ square antiprism]", "Tl2": "1 F at 2.39 Å and 5 Br (2 at 3.08, 2 at 3.09 and 1 at 3.40 Å) [TlFBr₅ octahedron, uneven bonds, angles 84 to 103°]", "Br1": "6 Tl (4 at 3.09 and 2 at 3.56 Å)", "Br2": "7 Tl at 3.08 to 3.58 Å", "F": "4 Tl (1 at 2.39, 1 at 2.58 and 2 at 2.61 Å)"}, "shortest_distances_of_other_pairs_Å": {"Tl–Tl": 3.97}, "lowest_mixture_of_other_formulas": [{"formula": "TlBr", "space_group": "Pm-3m", "share_of_atoms": 0.533, "formation_energy_eV_per_atom": -0.954, "structure_is_from": "the Materials Project"}, {"formula": "Tl3F5", "space_group": "Pnma", "share_of_atoms": 0.356, "formation_energy_eV_per_atom": -2.031, "structure_is_from": "Alexandria"}, {"formula": "Tl2Br3", "space_group": "C2/c", "share_of_atoms": 0.111, "formation_energy_eV_per_atom": -0.826, "structure_is_from": "the Materials Project"}], "energy_above_that_mixture_meV_per_atom": 70}, "structure": {"cell": {"a": 14.108, "b": 4.204, "c": 9.684, "beta": 120.5}, "sites": [["Tl", "4i", 0.1061, 0, 0.421], ["Tl", "4i", 0.3152, 0, 0.8904], ["Br", "2a", 0, 0, 0], ["Br", "4i", 0.3689, 0, 0.2751], ["F", "4i", 0.3115, 0, 0.6406]], "relaxed_in": "r²SCAN+rVV10", "before_relaxation": {"source": "a calculated one from the Alexandria database", "space_group": "C2/m", "cell": {"a": 15.048, "b": 4.336, "c": 10.162, "beta": 122.38}, "sites": [["Tl", "4i", 0.1121, 0, 0.4237], ["Tl", "4i", 0.3218, 0, 0.8901], ["Br", "2a", 0, 0, 0], ["Br", "4i", 0.3561, 0, 0.255], ["F", "4i", 0.3125, 0, 0.64]]}}, "notes_on_the_results": {"notes": ["DFT reaches this structure both by itself and after a learned potential has taken the relaxation's first steps. No distortion of lower symmetry was looked for, except any that an order of spins or orbitals brings, so the crystal may be unstable against one.", "Through its 5 Br and 3 F, Tl1 shares faces with 4 Tl, edges with 9 Tl, and corners with 7 Tl. Through its 5 Br and 1 F, Tl2 shares a face with 1 Tl, edges with 10 Tl, and corners with 8 Tl (Tl–Br–Tl 123 to 180°).", "The relaxed crystal is itself among the listed phases, one from Alexandria.", "No moments survive from a start with parallel spins."], "on_the_method": {"known_error": "On compounds with a large volume per atom in our tests, it missed measured formation enthalpies by 0.06 eV per atom and volumes by 1.7% on average. Its competing phases and elements may have used any of our builds. Put on one zero, their energies agreed within 0.13 meV per atom in nine of ten, but about one magnetic run in fifty ended in another state."}}, "run_times": {"relaxation_and_ground_state": ["The learned potential PET-MAD, first guess at the structure, which DFT may not use (9 atoms): 9 s on 4 vCPUs (AMD EPYC).", "Our DFT code, r²SCAN+rVV10 single point, 4 runs (9 atoms): from 8 s (81 k-points, light settings) to 21 s (48 k-points, spin-polarised) on 4 vCPUs (Intel Xeon), summing to 64 s.", "Our DFT code, r²SCAN+rVV10 relaxation, 5 runs (9 atoms): from 9 s (81 k-points, 3 steps) to 40 s (144 k-points, 9 steps) on 16 vCPUs, summing to 82 s.", "Our DFT code, r²SCAN+rVV10 single point with band energies (9 atoms, 200 k-points, bands at 241 k-points): 7 s on 16 vCPUs (Intel Xeon).", "Our DFT code, r²SCAN+rVV10 single point with density of states (9 atoms, 81 k-points, 648-point k-mesh for the density of states): 9 s on 16 vCPUs (Intel Xeon).", "Our DFT code, r²SCAN+rVV10+SOC single point with density of states (9 atoms, 81 k-points, 648-point k-mesh for the density of states): 28 s on 16 vCPUs (Intel Xeon).", "Together these used 38 vCPU-minutes."]}}